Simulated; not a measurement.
{"fragment": "(CH3)2NNH2", "formula": "C2H8N2", "covered_by": "CH2CHCHCH2*, 2 in the cell, or 1.8 a nm²", "face": "Mo(110)", "about": "Part of a network of reactions for the thermal atomic layer deposition of Mo on itself. The slab was cut from the crystal at rev-vdW-DF2's lattice (a = 3.149 Å), and is 6.7 Å thick, with its lowest 50% of atoms held. In rev-vdW-DF2's tests of this slab with Cl, CO and an adatom, a finer k-mesh than the energies' moved an energy of adsorption by up to 0.03 eV (1.5%), a wider cell (where the site was the same) by 0.02 eV (0.8%), and more held layers by 0.02 eV (0.9%), where the percentages are of those energies' mean size. ", "method": "Plane-wave PAW DFT in our DFT code. rev-vdW-DF2 made the structures and vibrations, from starts that learned potentials proposed, and r²SCAN+rVV10, optB88-vdW and RPBE are single points on those structures. optB88-vdW is close kin to rev-vdW-DF2, so their agreement shows little. RPBE has no dispersion, so it binds large fragments too weakly, to the slab and to each other. A star marks what is adsorbed. Energies are electronic, with no zero-point energy unless they say so. PET-MAD ran with D3 dispersion. The slab is Mo64, with its lowest 32 atoms held, in a cell of 1.12 nm² by 25 Å, with a dipole correction. Its k-mesh is 2×2 shifted for structures and 3×3 for energies, which are extrapolated from a Gaussian smearing of 0.2 eV. Each energy had a search for lower electronic states. rev-vdW-DF2's also tested for a magnet, and the other methods have spin only where it found one. In a bond or a structure the slab's atoms are marked (s) and the layer's (l), and z is from the slab's highest atom under the layer alone. Atoms count as bonded within 1.22 times the sum of their covalent radii plus 0.1 Å, and hollows of different stacking aren't told apart. Wavenumbers are with the slab held still, so by the reduced mass the stretch of a bond to one of its atoms is too low, by up to about half where that atom is much the lighter. The layer is held still too, so the stretch of a heavy atom's bond to one of its light atoms can be several times too low. The layer's copies are spectators, and whatever the equation names is added to them. Every structure has that same count, which stay whole on the slab but are arranged anew, and its energy is taken against the layer alone, as its own search arranged it, which needn't be the lowest way. What is added can squeeze the spectators into the rest of a small cell, which can cost more than on a wide face at this coverage. Only a metal atom that is added, bare or in a complex, may bond to spectators, and not if one of its ligands is their like. Any other bond to one counts as another species, and so as another step. Whether such a layer would form, or last at a process's temperature, isn't tested here.", "the_layer_alone_in_rev-vdW-DF2": {"copies_by_their_bonds": {"C to 2 Mo (×4); H to 1 Mo": 1, "C to 1 Mo; C to 2 Mo (×2); C to 3 Mo; H to 1 Mo (×2)": 1}}, "known_errors": ["Against 9 binding energies of H, O and small molecules on Ru, Rh and Ir, derived from measurements, the mean absolute error was 0.33 eV (29% of the mean size) in rev-vdW-DF2, 0.49 (43%) in r²SCAN+rVV10, 0.33 (29%) in optB88-vdW and 0.29 (25%) in RPBE. In rev-vdW-DF2, all of them were too strong. RPBE's error is mostly that of NH₃ and two alkanes, which it binds too weakly or not at all. In rev-vdW-DF2, 7 differences between them of over 0.2 eV (0.61 on average) were 25% off, and 100% had the right sign. So rev-vdW-DF2 missed our pass mark (0.2 eV and 25%, with differences under 50% off and 85% right in sign). Trends between faces are barely tested. No measured case had a halogen, a precursor or a large ligand, or was on Mo or a compound.", "That check is of clean faces. Among spectators only two values were checked, water's binding among O on Ru and CO's barrier to burning among O on Rh (with 0.44 of a layer, against the measured 0.5), and the mean absolute error was 0.18 eV (20% of the mean size) in rev-vdW-DF2, 0.33 (37%) in r²SCAN+rVV10, 0.18 (21%) in optB88-vdW and 0.27 (30%) in RPBE. These are too few for a pass.", "A lower arrangement may exist. A fragment that is no step's reactant has seldom had such a start.", "Of 161 random states and tops on covered faces, a search twice as long from another seed found one lower by over 0.1 eV for 29 (18%), by 1.12 eV at most, and only a higher one for 25. It found one for 1 of the 2 that had none.", "In 14 random cases with no spin in the narrower cells, VASP's r²SCAN+rVV10 gave the saddles' heights over their two ends within 0.008 eV of this program's on average (1.0% of their mean size), and 0.04 eV at worst."], "search": "The learned potential PET-MAD relaxed 56 starts, and then 32 changes to the lowest. Another learned potential relaxed the lowest again. DFT relaxed 5 of the proposed structures.", "reaction": "(CH3)2NNH2(g) → (CH3)2NNH2*", "its_energy_eV": {"covered": {"rev-vdW-DF2": -1.37, "r²SCAN+rVV10": -1.54, "optB88-vdW": -1.44, "signs": "agree"}, "clean": {"rev-vdW-DF2": -1.78, "r²SCAN+rVV10": -1.97, "optB88-vdW": -1.8, "RPBE": -0.61}}, "rise_from_the_clean_face_eV": {"rev-vdW-DF2": 0.41, "r²SCAN+rVV10": 0.43, "signs": "agree"}, "in_rev-vdW-DF2": {"bonded": "N to 1 Mo (×2)", "bonded_on_the_clean_face": "N to 1 Mo (×2)", "bonds_to_the_slab_Å": {"N5–Mo(s)": [2.41], "N10–Mo(s)": [2.29]}, "own_bonds_Å": {"C1–N5": 1.48, "N5–C6": 1.48, "N5–N10": 1.47}, "bader_charge_e": -0.03, "bader_charges_e": {"C1": 0.28, "N5": -0.68, "C6": 0.27, "N10": -0.74}, "work_function_eV": {"the_layer_alone": 3.86, "with_it": 2.91}, "wavenumbers_cm-1": "73 108 111 176 199 268 307 360 391 426 493 519 769 910 977 1033 1068 1088 1157 1191 1276 1356 1378 1397 1410 1430 1445 1522 2810 2874 2881 2983 3024 3027 3200 3286", "to_the_nearest_spectators_Å": ["H2–H(l) 2.39", "H12–H(l) 2.74"], "structure_Å": "C1 0.00 0.00 3.22; H2 0.13 1.02 2.84; H3 -1.07 -0.22 3.26; H4 0.45 -0.10 4.23; N5 0.63 -0.95 2.27; C6 0.54 -2.31 2.83; H7 -0.51 -2.62 2.82; H8 0.95 -2.34 3.86; H9 1.14 -3.00 2.20; N10 2.06 -0.63 2.12; H11 2.17 0.39 2.25; H12 2.61 -1.11 2.85; Mo(s) -0.12 -0.72 -0.01; Mo(s) 2.70 -0.82 -0.07; H(l) -1.80 2.20 2.08; H(l) 5.21 -1.22 2.01"}, "run_times": ["a search for a fragment's layers with the learned potential PET-MAD (114 atoms): 840 s on 16 vCPUs (AMD EPYC).", "anneals by molecular dynamics, and relaxations with a learned potential, and not DFT (84 atoms): 120 s on one shared H100.", "relaxations with a learned potential, and not DFT, 2 runs (84 to 96 atoms): 1 to 2 s each on one shared H100.", "rev-vdW-DF2 relaxation of a slab in our DFT code, 9 runs (84 to 96 atoms): 75 to 287 s each on 16 vCPUs (AMD EPYC).", "rev-vdW-DF2 single point on a slab in our DFT code, with a search for lower electronic states, 3 runs (84 to 96 atoms): 36 to 499 s each on 16 vCPUs (AMD EPYC).", "a search for a fragment's poses with the learned potential PET-MAD (76 atoms): 251 s on 16 vCPUs (AMD EPYC).", "a search for a fragment's poses among spectators with the learned potential PET-MAD (96 atoms): 305 s on 16 vCPUs (AMD EPYC).", "r²SCAN+rVV10 single point on a slab in our DFT code, with a search for lower electronic states, 2 runs (84 to 96 atoms): 217 to 222 s each on 16 vCPUs (AMD EPYC).", "optB88-vdW single point on a slab in our DFT code, with a search for lower electronic states, 2 runs (84 to 96 atoms): 90 to 94 s each on 16 vCPUs (AMD EPYC).", "RPBE single point on a slab in our DFT code, with a search for lower electronic states, 2 runs (84 to 96 atoms): 46 to 70 s each on 16 vCPUs (AMD EPYC).", "rev-vdW-DF2 force constants of an adsorbate by finite differences in our DFT code, 2 runs (96 atoms): 789 to 903 s each on 16 vCPUs (AMD EPYC)."]}